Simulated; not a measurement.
{"formula": "FrMnF4·2H2O", "space_group": "C2/c", "property": "relaxed structure and formation energy", "method": {"name": "r²SCAN+U (U = 1.7 eV on Mn)", "program": "dft", "known_error": "On oxides and halides with a U in our tests, it missed measured formation enthalpies by 0.03 eV per atom and volumes by 1% on average."}, "notes": ["DFT took every step of the relaxation. No distortion of lower symmetry was looked for, except any that an order of spins or orbitals brings, so the crystal may be unstable against one.", "The values with spin–orbit coupling rest on a further run, with no atom moved and the spins started along c. All the others leave it out.", "The hull is built from a list of measured and predicted phases of these elements, in the same method. Most of those were relaxed by a learned potential and then loosely by DFT, which in a few left the potential's cell as it was.", "The energies of the metals with a U, and of O₂, F₂ and Cl₂, each have a shift that is fitted to measured formation enthalpies.", "In our tests on fluorides of Cr and Co, the method favoured the metal's higher valence by about 0.2 eV per metal atom, which bears on the energy above the hull.", "The formation energy leaves out zero-point energy, which matters with so much hydrogen.", "A label such as H1 counts that element's sites, in the structure's order.", "Our list of phases has no other structure of this formula, so none was compared.", "Nearly all the compounds of Fr from which the hull is built are copies of like elements' compounds, so a missing competing phase is likelier than usual.", "Francium has no stable isotope, so this crystal is radioactive.", "In our tests on five chlorides and bromides, the gap in r²SCAN with a U was up to 1.5 eV too narrow. We have tested no fluoride, whose gap may be several eV too narrow.", "r²SCAN+U can choose the wrong magnetic order, or give one to a crystal that really has none."], "caution": "Some of these results are doubtful; see the notes after them.", "values": {"formation_energy_eV_per_atom": -2.023, "energy_above_hull_meV_per_atom": 0, "band_gap_eV": 2.34, "gap_is_direct": true, "least_direct_gap_eV": 2.34, "density_g_per_cm3": 4.05, "volume_Å3_per_atom": 13.32, "magnetic_order": "ferromagnetic", "kind_of_order_is_decided_in_this_method": false, "net_moment_μB_per_formula_unit": 4.0, "formation_energy_with_spin_orbit_eV_per_atom": -2.023, "band_gap_with_spin_orbit_eV": 2.34, "dimensions_of_bonding": 3, "is_polar": false, "nearest_neighbours_Å": {"O–H": 0.98, "H–F": 1.66, "Mn–F": 1.86, "Fr–F": 3.11}, "neighbours": {"Fr": "8 F at 3.11 to 3.31 Å and 2 O at 3.32 Å [2 more O at 4.02 Å]", "Mn": "4 F at 1.86 Å and 2 O at 2.23 Å [MnF₄O₂ octahedron]", "O": "2 H at 0.98 Å (108° apart), 1 Mn at 2.23 Å and 1 Fr at 3.32 Å", "H1 and H2": "1 O at 0.98 Å, facing 1 F at 1.66 to 1.68 Å (O–H···F 176°)", "F1 and F2": "1 H at 1.66 to 1.68 Å (bonded to another atom), 1 Mn at 1.86 Å and 2 Fr at 3.11 to 3.31 Å"}, "lowest_mixture_of_other_formulas": [{"formula": "H2O", "space_group": "Cmc2_1", "share_of_atoms": 0.5, "formation_energy_eV_per_atom": -1.094, "structure_is_from": "the Materials Project"}, {"formula": "FrMnF4", "space_group": "P2/c", "share_of_atoms": 0.5, "formation_energy_eV_per_atom": -2.946, "structure_is_by_analogy": true}], "energy_above_that_mixture_meV_per_atom": -3}, "structure": {"cell": {"a": 11.922, "b": 6.756, "c": 9.372, "beta": 122.12}, "sites": [["Fr", "4e", 0, 0.2227, 0.25], ["Mn", "4c", 0.25, 0.25, 0], ["O", "8f", 0.1303, 0.351, 0.733], ["H", "8f", 0.0493, 0.2813, 0.6508], ["H", "8f", 0.1707, 0.4047, 0.6735], ["F", "8f", 0.0948, 0.1683, 0.9836], ["F", "8f", 0.2295, 0.4973, 0.5625]], "relaxed_in": "r²SCAN+U (U = 1.7 eV on Mn)", "before_relaxation": {"source": "a guess, made by putting other elements into another crystal's structure, with its cell estimated from like compounds, by learned potentials and a fit to DFT's volumes", "space_group": "C2/c", "cell": {"a": 11.995, "b": 6.698, "c": 9.453, "beta": 122.54}, "sites": [["Fr", "4e", 0, 0.2137, 0.25], ["Mn", "4c", 0.25, 0.25, 0], ["O", "8f", 0.1298, 0.3622, 0.7335], ["H", "8f", 0.0469, 0.2935, 0.6518], ["H", "8f", 0.1691, 0.4158, 0.6723], ["F", "8f", 0.092, 0.1719, 0.9783], ["F", "8f", 0.2329, 0.494, 0.5655]]}}, "notes_on_the_results": {"notes": ["The lowest orders that were compared lie within 1 meV per magnetic atom of each other, so in this method the crystal would order only below about 10 K, if at all, unless other pairs of spins couple more strongly.", "The formation energy is relative to bcc Fr (a calculated form, as the solid has never been made), Mn's fitted energy, O₂'s fitted energy, H₂ molecules and F₂'s fitted energy.", "The relaxed crystal is itself among the listed phases, one built by analogy with a form of CsMnO₂H₄F₄.", "The magnetic order is undecided, since the lowest states are too close to rank with confidence.", "The gap depends on the order: in r²SCAN+U and on the same k-points, another state, with opposed spins and no net moment, has a gap that is 0.07 eV wider.", "Occupations of the d shells' natural orbitals, out of 1 for each spin, with U = 1.7 eV on Mn: Mn, majority 1.00 × 2, 0.99 × 2, 0.36 and minority 0.22, 0.12, 0.09, 0.06 × 2.", "The electrons with a U may settle in several states, and this is the lowest that a search found in this cell.", "The band gap is direct, at Γ. Both edges of the gap belong to the majority spin."]}, "run_times": {"relaxation_and_ground_state": ["r²SCAN+U single point, 14 runs (spin-polarised): from 16 s (24 atoms, 36 k-points, light settings) to 4.5 min (48 atoms, 72 k-points) on 16 vCPUs, summing to 13 min.", "r²SCAN+U single point, 5 runs (24 atoms, spin-polarised, light settings): from 37 s (18 k-points) to 51 s (30 k-points) on 4 vCPUs (Intel Xeon), summing to 3.6 min.", "r²SCAN+U search for the lowest filling of the orbitals, 2 runs (24 atoms, 12 k-points, spin-polarised, light settings): 31 to 68 s each on 4 vCPUs (Intel Xeon).", "r²SCAN+U relaxation (24 atoms, 36 k-points, spin-polarised, 7 steps): 2.5 min on 16 vCPUs (Intel Xeon).", "r²SCAN+U single point with band energies, 3 runs (24 atoms, spin-polarised): from 16 s (18 k-points, bands at 13 k-points) to 86 s (144 k-points, bands at 75 k-points) on 16 vCPUs, summing to 3.0 min.", "r²SCAN+U+SOC single point with band energies (24 atoms, 18 k-points, bands at 13 k-points): 2.2 min on 16 vCPUs (Intel Xeon).", "Together these used 5.9 vCPU-hours."]}}